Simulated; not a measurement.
{"material": "amorphous Nd₀.₆Al₀.₄O₁.₅ on InAlAs₂", "family": "amorphous insulators on silicon, germanium and other cubic channels", "design": {"channel": "InAlAs2", "host": "Nd", "guest": "Al", "share": 0.4, "nitrogen": 0}, "what": "one periodic stack of amorphous Nd₀.₆Al₀.₄O₁.₅ and InAlAs₂(001), with two interfaces", "formula": "Al47In24Nd35As40O99", "method": "A stack is periodic, with two abrupt interfaces on InAlAs₂(001), and has no native oxide, interlayer, hydrogen or fixed charge. Both of the channel's faces end in Al and In. The insulator has just enough extra anions to take the electrons of the faces' cut bonds. The channel is an unstrained, ordered cell of eight atoms, and not a random alloy. The insulator was melted and quenched between the faces by the learned potential PET-MAD, with every mass set to 25 u, under restraints that keep the channel whole, its back bonds free of anions, the anions apart and the film unpolarised. Then r²SCAN relaxed it for up to about eight steps at one k-point, with the channel's inner planes held, and lined up the two sides by the potentials at their atoms. The insulator's edges are medians over 6 cells of the glass alone, which PET-MAD quenched and r²SCAN relaxed. They are from PBE0 with 1/ε∞ of exact exchange, in one snapshot of PET-MAD's zero-point and 300 K vibrations. The channel's edges are HSE06's at r²SCAN's lattice, with the valence edge raised as spin–orbit coupling raises r²SCAN's. The code is our DFT code, but for the channel's lattice and spin–orbit shift and the glass's ε∞, which are VASP's.", "check_against_measurements": {"summary": "This method failed its check, against internal photoemission from one group on 12 channels and photoemission from seven groups on silicon. Between channels, a change in the insulator's conduction edge over the channel's valence edge was 0.68 eV off (root mean square), where 0.5 was allowed and predicting no change gives 0.70. A change of insulator was 0.69 eV off for electrons, against 0.64, and 0.87 for holes, against 0.92. Without silica, both were about twice as far off as predicting no change. Against internal photoemission, the conduction edges of insulators other than silica lay 0.5 eV too low on silicon, on average, and 0.5 eV too high on germanium. Barriers for holes were 0.7 eV too high on average, and Al₂O₃'s and HfO₂'s on silicon 0.9 to 2.3 eV too high. Nine of the alloy channels weren't compared, SiGe among them. The channel's gap, which the barrier for electrons subtracts, is unchecked, as are the density, the permittivity and the bonds.", "properties": {}}, "known_limit": "Where our DFT code holds a lanthanide's 4f shell in the core, it uses pslibrary's PAW files with an added f projector. That projector was set by agreement with VASP, so a repeat in VASP isn't wholly independent.", "caveats": ["The potential feels no long-range field, and it sets where the ions near the interface end up, and so the interface's dipole. Melting eight pairs again in r²SCAN moved their mean barriers by up to 0.7 eV, and the standard errors leave that out.", "A stack has a gap if r²SCAN gives it over 0.3 eV at its one k-point. The others are averaged in, and the mean is unsound if they are the majority.", "The learned potential treated Nd as La. DFT has Nd with its 4f shell in the core, so the edges leave out any 4f levels.", "By our own rule, a cell is partly crystallised if its cations' strongest Bragg peak is over half a perfect crystal's. Glassy ones have 0.15 to 0.4 of it, and some lie between.", "The hybrid's gaps of these glasses can miss those of real films by about 2 eV either way. Silica's is 9.9 eV against a measured 8.9 (Afanas'ev and Stesmans, 2000)."], "this_stack": {"electron_barrier_ev": 1.913, "hole_barrier_ev": 2.551, "r2scan_gap_at_one_k_point_ev": 1.871}, "mean_of_all_stacks": {"electron_barrier_ev": 1.884, "hole_barrier_ev": 2.581, "percent_with_a_gap": 100.0}, "partly_crystallised": false, "strongest_bragg_peak_of_the_cations": 0.356, "mean_atom_of_the_channel_faces": {"bonds_to_insulator_anions": 2.125, "bonds_to_insulator_cations": 0.125, "bonds_along_the_face": 0.0, "share_with_under_four_bonds": 0.0}, "largest_force_left_ev_angstrom": 0.164, "quench_ps": 14.1, "structure_from_learned_potential": {"lattice_angstrom": [[11.771, 0.0, 0.0], [0.0, 11.771, 0.0], [0.0, 0.0, 33.082]], "sites_fractional": [["Al", 0.9994, 0.0293, 0.4393], ["In", 0.2385, 0.2303, 0.4329], ["Al", 0.0456, 0.5168, 0.4522], ["In", 0.2485, 0.7273, 0.432], ["Al", 0.5352, 0.0465, 0.4494], ["In", 0.7594, 0.2535, 0.4397], ["Al", 0.5503, 0.5053, 0.4682], ["In", 0.7638, 0.7192, 0.4493], ["As", 0.1143, 0.3805, 0.3997], ["As", 0.3976, 0.1184, 0.3978], ["As", 0.1048, 0.873, 0.401], ["As", 0.4081, 0.6114, 0.4008], ["As", 0.6111, 0.3862, 0.4055], ["As", 0.8863, 0.1352, 0.3922], ["As", 0.6207, 0.8727, 0.4102], ["As", 0.9038, 0.6133, 0.4019], ["Al", 0.0041, 0.2572, 0.3529], ["In", 0.247, 0.9932, 0.3555], ["Al", 0.9975, 0.749, 0.3551], ["In", 0.2584, 0.5061, 0.3558], ["Al", 0.5047, 0.2573, 0.3561], ["In", 0.7454, 0.9947, 0.3571], ["Al", 0.5018, 0.7517, 0.3579], ["In", 0.7514, 0.5002, 0.3572], ["As", 0.1142, 0.125, 0.3113], ["As", 0.3858, 0.375, 0.3113], ["As", 0.1142, 0.625, 0.3113], ["As", 0.3858, 0.875, 0.3113], ["As", 0.6142, 0.125, 0.3113], ["As", 0.8858, 0.375, 0.3113], ["As", 0.6142, 0.625, 0.3113], ["As", 0.8858, 0.875, 0.3113], ["Al", 0.0, 0.0, 0.2669], ["In", 0.25, 0.25, 0.2669], ["Al", 0.0, 0.5, 0.2669], ["In", 0.25, 0.75, 0.2669], ["Al", 0.5, 0.0, 0.2669], ["In", 0.75, 0.25, 0.2669], ["Al", 0.5, 0.5, 0.2669], ["In", 0.75, 0.75, 0.2669], ["As", 0.1142, 0.375, 0.2224], ["As", 0.3858, 0.125, 0.2224], ["As", 0.1142, 0.875, 0.2224], ["As", 0.3858, 0.625, 0.2224], ["As", 0.6142, 0.375, 0.2224], ["As", 0.8858, 0.125, 0.2224], ["As", 0.6142, 0.875, 0.2224], ["As", 0.8858, 0.625, 0.2224], ["Al", 0.0, 0.25, 0.1779], ["In", 0.25, 0.0, 0.1779], ["Al", 0.0, 0.75, 0.1779], ["In", 0.25, 0.5, 0.1779], ["Al", 0.5, 0.25, 0.1779], ["In", 0.75, 0.0, 0.1779], ["Al", 0.5, 0.75, 0.1779], ["In", 0.75, 0.5, 0.1779], ["As", 0.1142, 0.125, 0.1334], ["As", 0.3858, 0.375, 0.1334], ["As", 0.1142, 0.625, 0.1334], ["As", 0.3858, 0.875, 0.1334], ["As", 0.6142, 0.125, 0.1334], ["As", 0.8858, 0.375, 0.1334], ["As", 0.6142, 0.625, 0.1334], ["As", 0.8858, 0.875, 0.1334], ["Al", 0.0026, 0.9996, 0.0893], ["In", 0.2456, 0.2494, 0.0896], ["Al", 0.996, 0.5095, 0.0875], ["In", 0.2453, 0.7518, 0.0875], ["Al", 0.4984, 0.9987, 0.0892], ["In", 0.7513, 0.2506, 0.0902], ["Al", 0.4968, 0.505, 0.0915], ["In", 0.7499, 0.7473, 0.0861], ["As", 0.1156, 0.3832, 0.0444], ["As", 0.3848, 0.127, 0.0466], ["As", 0.1078, 0.8776, 0.043], ["As", 0.3828, 0.6169, 0.044], ["As", 0.6089, 0.3787, 0.0505], ["As", 0.8954, 0.134, 0.0444], ["As", 0.5976, 0.8639, 0.0422], ["As", 0.8882, 0.6314, 0.0366], ["Al", 0.9783, 0.2916, 0.0001], ["In", 0.2752, 0.981, 0.0034], ["Al", 0.981, 0.7857, 0.9862], ["In", 0.2887, 0.4547, 0.0005], ["Al", 0.5002, 0.2579, 0.0046], ["In", 0.7403, 0.0079, 0.0127], ["Al", 0.4615, 0.7494, 0.9936], ["In", 0.7466, 0.481, 0.0036], ["Al", 0.8961, 0.212, 0.5971], ["O", 0.7262, 0.0067, 0.7796], ["Nd", 0.9943, 0.5312, 0.8227], ["Nd", 0.2209, 0.7848, 0.8231], ["O", 0.0821, 0.8369, 0.7126], ["Al", 0.7979, 0.8618, 0.9387], ["Nd", 0.5498, 0.5382, 0.5641], ["O", 0.3833, 0.9131, 0.5508], ["O", 0.0801, 0.8703, 0.5186], ["Al", 0.0457, 0.4724, 0.7185], ["Nd", 0.7249, 0.7953, 0.59], ["Al", 0.7205, 0.1558, 0.7826], ["Nd", 0.4871, 0.4929, 0.915], ["O", 0.708, 0.9846, 0.9496], ["Al", 0.3072, 0.5051, 0.8396], ["O", 0.1312, 0.9565, 0.7938], ["O", 0.6185, 0.6365, 0.4778], ["O", 0.0111, 0.6174, 0.713], ["O", 0.3648, 0.3405, 0.7641], ["Nd", 0.4972, 0.7981, 0.5024], ["O", 0.4413, 0.0137, 0.685], ["O", 0.3292, 0.2069, 0.6584], ["O", 0.2233, 0.0654, 0.9504], ["O", 0.2362, 0.5023, 0.942], ["Nd", 0.769, 0.0717, 0.5252], ["Al", 0.0175, 0.739, 0.746], ["O", 0.9772, 0.4782, 0.4959], ["Nd", 0.3442, 0.7732, 0.597], ["Al", 0.5966, 0.084, 0.9433], ["O", 0.2299, 0.989, 0.6422], ["O", 0.7354, 0.563, 0.5794], ["O", 0.782, 0.3169, 0.597], ["O", 0.4224, 0.3533, 0.9741], ["O", 0.1816, 0.452, 0.5434], ["O", 0.7048, 0.9942, 0.8654], ["O", 0.3999, 0.3984, 0.8589], ["O", 0.943, 0.1303, 0.5553], ["O", 0.4129, 0.7761, 0.6697], ["O", 0.3304, 0.8601, 0.8804], ["Al", 0.5017, 0.016, 0.5533], ["O", 0.0942, 0.7073, 0.8779], ["Al", 0.5156, 0.8824, 0.6806], ["O", 0.6344, 0.8581, 0.6494], ["Nd", 0.4959, 0.6841, 0.7694], ["Nd", 0.0803, 0.6725, 0.5386], ["O", 0.6919, 0.6735, 0.7776], ["Nd", 0.0694, 0.98, 0.5866], ["Nd", 0.2561, 0.7097, 0.9279], ["O", 0.5615, 0.8243, 0.8222], ["Al", 0.0987, 0.4421, 0.5893], ["Nd", 0.8009, 0.3011, 0.9142], ["Nd", 0.2352, 0.9561, 0.7244], ["O", 0.433, 0.5852, 0.6233], ["Al", 0.6174, 0.4661, 0.7111], ["O", 0.0149, 0.5652, 0.5971], ["O", 0.8895, 0.7296, 0.4952], ["O", 0.9663, 0.1364, 0.6386], ["Nd", 0.4498, 0.2152, 0.7181], ["O", 0.5515, 0.3605, 0.6784], ["O", 0.5843, 0.1873, 0.7639], ["O", 0.2946, 0.6545, 0.5401], ["O", 0.9453, 0.4343, 0.8899], ["O", 0.8953, 0.1352, 0.9046], ["O", 0.841, 0.2601, 0.4955], ["O", 0.1785, 0.1042, 0.5503], ["Nd", 0.0269, 0.7349, 0.6502], ["Al", 0.8493, 0.0293, 0.8723], ["Al", 0.3568, 0.0645, 0.6413], ["O", 0.0013, 0.3284, 0.5838], ["Nd", 0.1259, 0.3706, 0.9066], ["Nd", 0.0328, 0.0477, 0.9491], ["O", 0.9181, 0.7248, 0.9406], ["O", 0.1053, 0.1366, 0.7282], ["O", 0.8285, 0.642, 0.8406], ["O", 0.9809, 0.4161, 0.7621], ["Al", 0.8593, 0.0239, 0.6468], ["O", 0.1739, 0.5847, 0.4714], ["O", 0.0489, 0.2479, 0.9565], ["O", 0.8192, 0.9933, 0.6957], ["O", 0.3321, 0.1037, 0.7605], ["Nd", 0.3143, 0.0518, 0.8893], ["O", 0.7012, 0.7652, 0.9173], ["Al", 0.4598, 0.634, 0.6726], ["O", 0.8327, 0.6827, 0.6498], ["O", 0.8572, 0.355, 0.9808], ["Nd", 0.839, 0.4873, 0.6412], ["O", 0.3491, 0.836, 0.9796], ["O", 0.3305, 0.8323, 0.4712], ["Nd", 0.8167, 0.4277, 0.5307], ["Al", 0.8373, 0.3726, 0.7546], ["Nd", 0.4741, 0.2704, 0.512], ["O", 0.2845, 0.2509, 0.4926], ["O", 0.6267, 0.1915, 0.9075], ["O", 0.0774, 0.6849, 0.7897], ["O", 0.1694, 0.4427, 0.8419], ["O", 0.9289, 0.8988, 0.6313], ["O", 0.6205, 0.5241, 0.8524], ["Nd", 0.1943, 0.236, 0.7815], ["O", 0.4578, 0.0413, 0.4951], ["O", 0.1864, 0.4026, 0.6287], ["Al", 0.0241, 0.8179, 0.9027], ["Al", 0.7189, 0.5642, 0.8135], ["O", 0.1093, 0.1115, 0.4597], ["Nd", 0.6116, 0.2115, 0.6153], ["O", 0.1411, 0.7799, 0.5951], ["Nd", 0.5292, 0.8365, 0.893], ["O", 0.8997, 0.975, 0.4727], ["Al", 0.9328, 0.8675, 0.5071], ["O", 0.4837, 0.0872, 0.843], ["O", 0.879, 0.8977, 0.9838], ["O", 0.8612, 0.9001, 0.5517], ["Nd", 0.8026, 0.5994, 0.9082], ["Nd", 0.3711, 0.4027, 0.6379], ["O", 0.771, 0.094, 0.6108], ["Al", 0.619, 0.117, 0.8614], ["O", 0.5624, 0.4771, 0.7606], ["O", 0.475, 0.6771, 0.9467], ["O", 0.644, 0.1351, 0.4636], ["O", 0.833, 0.2219, 0.7579], ["O", 0.785, 0.4391, 0.7988], ["O", 0.5984, 0.6083, 0.6914], ["O", 0.5991, 0.1578, 0.9886], ["O", 0.1851, 0.4199, 0.7262], ["O", 0.1541, 0.1544, 0.8458], ["O", 0.3418, 0.6205, 0.8711], ["Nd", 0.5449, 0.3539, 0.8123], ["Nd", 0.7653, 0.8339, 0.8149], ["O", 0.3257, 0.5606, 0.7897], ["O", 0.1007, 0.9464, 0.8812], ["Nd", 0.932, 0.025, 0.7485], ["O", 0.892, 0.9003, 0.8975], ["O", 0.3783, 0.547, 0.705], ["O", 0.9886, 0.3984, 0.6771], ["O", 0.568, 0.8457, 0.7293], ["O", 0.537, 0.7271, 0.5663], ["O", 0.0921, 0.8352, 0.9516], ["O", 0.6995, 0.2124, 0.8321], ["O", 0.9282, 0.0292, 0.8272], ["O", 0.4616, 0.0638, 0.6039], ["O", 0.3499, 0.8412, 0.7706], ["Al", 0.3146, 0.4746, 0.7455], ["Al", 0.2768, 0.5305, 0.511], ["Nd", 0.5006, 0.9827, 0.7818], ["O", 0.6231, 0.4163, 0.5046], ["Nd", 0.1114, 0.2456, 0.6669], ["Nd", 0.253, 0.9938, 0.4985], ["O", 0.7642, 0.432, 0.7117], ["O", 0.4822, 0.0082, 0.9247], ["O", 0.4823, 0.3494, 0.5816], ["O", 0.6212, 0.9271, 0.5416], ["Al", 0.0769, 0.0258, 0.8368], ["O", 0.5883, 0.1513, 0.55], ["Nd", 0.7457, 0.7772, 0.7044], ["O", 0.8894, 0.8145, 0.7569], ["O", 0.6809, 0.4712, 0.9418], ["O", 0.4148, 0.4884, 0.4948], ["Nd", 0.0816, 0.2472, 0.5198]]}, "structure_after_r2scan": {"lattice_angstrom": [[11.771, 0.0, 0.0], [0.0, 11.771, 0.0], [0.0, 0.0, 33.082]], "sites_fractional": [["Al", 0.9993, 0.0313, 0.442], ["In", 0.2358, 0.2362, 0.4363], ["Al", 0.0363, 0.52, 0.4543], ["In", 0.2475, 0.729, 0.4349], ["Al", 0.5251, 0.0526, 0.4528], ["In", 0.7559, 0.2473, 0.4433], ["Al", 0.5468, 0.509, 0.4702], ["In", 0.7652, 0.7212, 0.4521], ["As", 0.1091, 0.3817, 0.401], ["As", 0.3939, 0.1241, 0.3994], ["As", 0.1035, 0.873, 0.4026], ["As", 0.4045, 0.611, 0.4023], ["As", 0.6114, 0.3836, 0.4076], ["As", 0.8863, 0.136, 0.3941], ["As", 0.6179, 0.8731, 0.4124], ["As", 0.8997, 0.616, 0.4026], ["Al", 0.0035, 0.257, 0.3538], ["In", 0.2472, 0.9934, 0.357], ["Al", 0.9969, 0.7493, 0.3559], ["In", 0.2562, 0.5038, 0.357], ["Al", 0.5047, 0.2577, 0.357], ["In", 0.7451, 0.9944, 0.3589], ["Al", 0.501, 0.751, 0.3595], ["In", 0.7505, 0.4988, 0.3583], ["As", 0.1142, 0.125, 0.3113], ["As", 0.3858, 0.375, 0.3113], ["As", 0.1142, 0.625, 0.3113], ["As", 0.3858, 0.875, 0.3113], ["As", 0.6142, 0.125, 0.3113], ["As", 0.8858, 0.375, 0.3113], ["As", 0.6142, 0.625, 0.3113], ["As", 0.8858, 0.875, 0.3113], ["Al", 0.0, 0.0, 0.2669], ["In", 0.25, 0.25, 0.2669], ["Al", 0.0, 0.5, 0.2669], ["In", 0.25, 0.75, 0.2669], ["Al", 0.5, 0.0, 0.2669], ["In", 0.75, 0.25, 0.2669], ["Al", 0.5, 0.5, 0.2669], ["In", 0.75, 0.75, 0.2669], ["As", 0.1142, 0.375, 0.2224], ["As", 0.3858, 0.125, 0.2224], ["As", 0.1142, 0.875, 0.2224], ["As", 0.3858, 0.625, 0.2224], ["As", 0.6142, 0.375, 0.2224], ["As", 0.8858, 0.125, 0.2224], ["As", 0.6142, 0.875, 0.2224], ["As", 0.8858, 0.625, 0.2224], ["Al", 0.0, 0.25, 0.1779], ["In", 0.25, 0.0, 0.1779], ["Al", 0.0, 0.75, 0.1779], ["In", 0.25, 0.5, 0.1779], ["Al", 0.5, 0.25, 0.1779], ["In", 0.75, 0.0, 0.1779], ["Al", 0.5, 0.75, 0.1779], ["In", 0.75, 0.5, 0.1779], ["As", 0.1142, 0.125, 0.1334], ["As", 0.3858, 0.375, 0.1334], ["As", 0.1142, 0.625, 0.1334], ["As", 0.3858, 0.875, 0.1334], ["As", 0.6142, 0.125, 0.1334], ["As", 0.8858, 0.375, 0.1334], ["As", 0.6142, 0.625, 0.1334], ["As", 0.8858, 0.875, 0.1334], ["Al", 0.0052, 0.9963, 0.0879], ["In", 0.2492, 0.2458, 0.0887], ["Al", 0.9999, 0.506, 0.0868], ["In", 0.2454, 0.7507, 0.0857], ["Al", 0.5006, 0.9976, 0.0878], ["In", 0.7525, 0.2484, 0.0892], ["Al", 0.4999, 0.502, 0.0901], ["In", 0.7516, 0.7444, 0.0859], ["As", 0.1203, 0.3794, 0.043], ["As", 0.3883, 0.1255, 0.0439], ["As", 0.1063, 0.8735, 0.0393], ["As", 0.3876, 0.6166, 0.0424], ["As", 0.6117, 0.3757, 0.0481], ["As", 0.8946, 0.1282, 0.0435], ["As", 0.6001, 0.8599, 0.0405], ["As", 0.892, 0.6292, 0.0369], ["Al", 0.9823, 0.2818, 0.9998], ["In", 0.2783, 0.9764, 0.0008], ["Al", 0.9683, 0.7823, 0.9816], ["In", 0.2947, 0.4544, 0.9984], ["Al", 0.5061, 0.2561, 0.0005], ["In", 0.749, 0.995, 0.008], ["Al", 0.4635, 0.7468, 0.99], ["In", 0.7525, 0.48, 0.0014], ["Al", 0.8901, 0.2125, 0.598], ["O", 0.7319, 0.9987, 0.7775], ["Nd", 0.0146, 0.5392, 0.8223], ["Nd", 0.2383, 0.7691, 0.8166], ["O", 0.0717, 0.8456, 0.7114], ["Al", 0.7974, 0.8491, 0.9292], ["Nd", 0.5465, 0.5375, 0.5642], ["O", 0.3765, 0.9161, 0.5523], ["O", 0.0775, 0.8756, 0.5244], ["Al", 0.0365, 0.477, 0.7198], ["Nd", 0.7145, 0.7871, 0.5912], ["Al", 0.7205, 0.1486, 0.7781], ["Nd", 0.4986, 0.4951, 0.9093], ["O", 0.6937, 0.9547, 0.9457], ["Al", 0.3154, 0.4952, 0.8389], ["O", 0.1409, 0.9351, 0.7927], ["O", 0.6143, 0.641, 0.4801], ["O", 0.0094, 0.622, 0.7088], ["O", 0.3626, 0.3387, 0.7623], ["Nd", 0.4999, 0.8027, 0.5042], ["O", 0.4303, 0.0138, 0.6838], ["O", 0.3178, 0.2134, 0.6615], ["O", 0.2252, 0.0551, 0.9477], ["O", 0.2274, 0.5085, 0.9425], ["Nd", 0.7632, 0.0663, 0.5278], ["Al", 0.0156, 0.7393, 0.7439], ["O", 0.9672, 0.4755, 0.497], ["Nd", 0.3402, 0.7663, 0.5942], ["Al", 0.5972, 0.0734, 0.9411], ["O", 0.2137, 0.0072, 0.645], ["O", 0.7297, 0.5627, 0.5809], ["O", 0.7771, 0.3221, 0.5993], ["O", 0.4292, 0.3562, 0.9706], ["O", 0.1708, 0.4574, 0.5459], ["O", 0.7173, 0.991, 0.8612], ["O", 0.4176, 0.3942, 0.8549], ["O", 0.9409, 0.1238, 0.5581], ["O", 0.4043, 0.7773, 0.6656], ["O", 0.3292, 0.848, 0.8765], ["Al", 0.491, 0.0253, 0.5538], ["O", 0.0968, 0.7028, 0.8704], ["Al", 0.5072, 0.8828, 0.678], ["O", 0.628, 0.8638, 0.6476], ["Nd", 0.4993, 0.6827, 0.764], ["Nd", 0.0792, 0.6732, 0.5411], ["O", 0.6894, 0.6689, 0.7758], ["Nd", 0.0773, 0.9858, 0.59], ["Nd", 0.2613, 0.7064, 0.9245], ["O", 0.5557, 0.8193, 0.8188], ["Al", 0.0886, 0.4413, 0.591], ["Nd", 0.8071, 0.2925, 0.9175], ["Nd", 0.2327, 0.9572, 0.7242], ["O", 0.4212, 0.582, 0.6208], ["Al", 0.6036, 0.4675, 0.7074], ["O", 0.0093, 0.5677, 0.6006], ["O", 0.9064, 0.7284, 0.4938], ["O", 0.9634, 0.1402, 0.6401], ["Nd", 0.444, 0.2145, 0.7169], ["O", 0.536, 0.3586, 0.6757], ["O", 0.5824, 0.1756, 0.7599], ["O", 0.2817, 0.6556, 0.54], ["O", 0.9405, 0.4369, 0.8906], ["O", 0.8997, 0.1269, 0.9021], ["O", 0.8359, 0.2537, 0.4994], ["O", 0.1815, 0.1101, 0.5519], ["Nd", 0.0162, 0.7427, 0.6493], ["Al", 0.8613, 0.0246, 0.8672], ["Al", 0.3457, 0.0737, 0.6417], ["O", 0.9875, 0.3328, 0.5811], ["Nd", 0.1182, 0.3802, 0.909], ["Nd", 0.0345, 0.0422, 0.9452], ["O", 0.8681, 0.7186, 0.947], ["O", 0.1029, 0.13, 0.7313], ["O", 0.8403, 0.6236, 0.8333], ["O", 0.9558, 0.4399, 0.7632], ["Al", 0.8569, 0.025, 0.6457], ["O", 0.1656, 0.5863, 0.4733], ["O", 0.0473, 0.2415, 0.9545], ["O", 0.8195, 0.9823, 0.6941], ["O", 0.3349, 0.0993, 0.76], ["Nd", 0.3139, 0.039, 0.8868], ["O", 0.7119, 0.7682, 0.8927], ["Al", 0.4437, 0.633, 0.67], ["O", 0.8219, 0.6904, 0.6497], ["O", 0.8599, 0.347, 0.9818], ["Nd", 0.838, 0.4931, 0.6414], ["O", 0.3444, 0.8261, 0.9771], ["O", 0.3338, 0.8369, 0.472], ["Nd", 0.8126, 0.4212, 0.5333], ["Al", 0.8246, 0.3716, 0.7498], ["Nd", 0.4645, 0.2786, 0.5155], ["O", 0.2739, 0.2814, 0.4946], ["O", 0.6406, 0.1782, 0.9056], ["O", 0.0885, 0.6791, 0.7841], ["O", 0.1774, 0.4325, 0.8435], ["O", 0.9273, 0.9045, 0.6274], ["O", 0.6311, 0.5243, 0.8527], ["Nd", 0.2026, 0.232, 0.7807], ["O", 0.4411, 0.0629, 0.4977], ["O", 0.1742, 0.3905, 0.6294], ["Al", 0.0404, 0.8223, 0.8934], ["Al", 0.7214, 0.5562, 0.8095], ["O", 0.1115, 0.1116, 0.4631], ["Nd", 0.6074, 0.2184, 0.614], ["O", 0.1409, 0.7821, 0.5981], ["Nd", 0.5308, 0.8422, 0.8891], ["O", 0.9009, 0.9793, 0.4762], ["Al", 0.9315, 0.8683, 0.5097], ["O", 0.4908, 0.0634, 0.8435], ["O", 0.8914, 0.9137, 0.9746], ["O", 0.8365, 0.8873, 0.5493], ["Nd", 0.7968, 0.5915, 0.9009], ["Nd", 0.3607, 0.4003, 0.6359], ["O", 0.767, 0.1002, 0.6115], ["Al", 0.6261, 0.11, 0.8585], ["O", 0.5413, 0.4794, 0.7556], ["O", 0.4844, 0.6825, 0.9418], ["O", 0.6461, 0.1236, 0.4662], ["O", 0.8306, 0.2191, 0.7528], ["O", 0.7427, 0.4198, 0.7912], ["O", 0.5807, 0.612, 0.6905], ["O", 0.6046, 0.1529, 0.9852], ["O", 0.172, 0.42, 0.7331], ["O", 0.1743, 0.1417, 0.8412], ["O", 0.3489, 0.6076, 0.8718], ["Nd", 0.5537, 0.3511, 0.8067], ["Nd", 0.7561, 0.8223, 0.8164], ["O", 0.3249, 0.5636, 0.7898], ["O", 0.11, 0.9515, 0.8799], ["Nd", 0.9325, 0.0125, 0.7481], ["O", 0.9028, 0.889, 0.8905], ["O", 0.3588, 0.5451, 0.7014], ["O", 0.9804, 0.3944, 0.6803], ["O", 0.563, 0.8463, 0.7263], ["O", 0.5311, 0.726, 0.5664], ["O", 0.0807, 0.807, 0.945], ["O", 0.6934, 0.2074, 0.8269], ["O", 0.9431, 0.0317, 0.8231], ["O", 0.4486, 0.0793, 0.6035], ["O", 0.3528, 0.8375, 0.7656], ["Al", 0.3101, 0.4748, 0.7453], ["Al", 0.2687, 0.5274, 0.5122], ["Nd", 0.5001, 0.979, 0.7792], ["O", 0.6185, 0.4184, 0.5067], ["Nd", 0.1041, 0.2431, 0.6708], ["Nd", 0.2458, 0.9892, 0.5018], ["O", 0.751, 0.4336, 0.7064], ["O", 0.4764, 0.0055, 0.9245], ["O", 0.4736, 0.3525, 0.5816], ["O", 0.6068, 0.9334, 0.5404], ["Al", 0.0906, 0.0189, 0.8324], ["O", 0.586, 0.1566, 0.5506], ["Nd", 0.7422, 0.7915, 0.7039], ["O", 0.8871, 0.8102, 0.7576], ["O", 0.6893, 0.4658, 0.9385], ["O", 0.4135, 0.494, 0.4987], ["Nd", 0.0755, 0.2446, 0.5222]]}, "definitions": "The barrier for holes is the channel's valence edge less the insulator's, and that for electrons is the insulator's conduction edge less the channel's. By our own rule, the glass's valence edge passes over one filled level for every 20 anions, which in oxides usually puts it 0.2 to 0.7 eV under the highest, and with nitrogen can put it further. Its conduction edge passes over up to as many empty levels that are spread over fewer than ten atoms.", "run_times": ["r²SCAN and HSE06 on the channel's crystal in our DFT code (8 atoms): 322 s on 16 vCPUs (Intel Xeon).", "melt, quench and vibrations of the glass with PET-MAD, 6 runs (100 atoms): 2,372 to 2,527 s each on 4 vCPUs (AMD EPYC).", "r²SCAN relaxation of the glass in our DFT code, 6 runs (100 atoms): 138 to 593 s each on 16 vCPUs (AMD EPYC, Intel Xeon).", "levels of the glass in our DFT code, once with HSE06 and twice with dielectric-dependent PBE0, 6 runs (100 atoms): 225 to 535 s each on 16 vCPUs (AMD EPYC, Intel Xeon).", "melt and quench of the insulator on the channel with PET-MAD, 10 runs (245 atoms): 503 to 3,992 s each on 16 vCPUs (AMD EPYC, Intel Xeon).", "r²SCAN relaxation of the stack in our DFT code, 10 runs (245 atoms): 330 to 932 s each on 16 vCPUs (Intel Xeon)."]}